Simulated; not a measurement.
{"formula": "Zn4TeSe3", "space_group": "P-43m", "property": "point defect", "of": {"defect": "Se on Zn's site"}, "method": {"name": "HSE06 supercell at one k-point, with the atoms relaxed from where r²SCAN+rVV10 left them after a search in PBEsol, and corrected for its size, with r²SCAN+rVV10's changes of energy in a larger supercell of 96 atoms", "program": "VASP 6.6.1, with our DFT code for the band gap and the permittivities, and pydefect 0.10.1 for the correction", "known_error": "This sort of defect wasn't checked systematically, but donors' levels deeper than 0.1 eV were 0.3 eV from measured ones on average, and anion vacancies' 0.5 eV; those tests had no larger supercell and no relaxation in the hybrid."}, "notes": ["Charges from +4 to −2 were calculated, in a supercell of 48 atoms whose images lie 10.0 Å apart. There, at one mean-value k-point, away from Γ, VASP relaxed 28 defect structures with PBEsol, and then, with r²SCAN+rVV10, the best at each charge that the defect held. A relaxation stops, often at its first step in the second functional, once it is predicted to gain under 4 meV more in the first or 8 meV in the second, and that gain is counted. One that runs out of steps may have up to 50 meV left. The size correction (after Kumagai and Oba) uses a static permittivity of 9.7.", "Only the nearest neighbours are listed, so longer bonds may be left out.", "The remaining notes are on the crystal's structure and ground state.", "The gap in r²SCAN+rVV10 is typically 20 to 30% too narrow, by our tests.", "With spin–orbit coupling a gap in r²SCAN+rVV10 is usually too narrow, so it needn't be nearer the real one than the gap without."], "caution": "Some of these results are doubtful; see the notes after them.", "values": {"host_band_gap_eV": 2.13, "stable_charges": [2, 1, 0, -2], "transition_levels": [{"charges": "+2/+1", "above_valence_band_eV": 0.12, "below_conduction_band_eV": 2.01}, {"charges": "+1/0", "above_valence_band_eV": 0.37, "below_conduction_band_eV": 1.76}, {"charges": "0/-2", "above_valence_band_eV": 1.59, "below_conduction_band_eV": 0.54}]}, "structure": {"cell": {"a": 5.754}, "sites": [["Zn", "4e", 0.2591, 0.2591, 0.2591], ["Te", "1a", 0, 0, 0], ["Se", "3c", 0, 0.5, 0.5]], "relaxed_in": "r²SCAN+rVV10", "starting_structure": "an ordered model of a disordered alloy, made by putting other elements into a structure from the Materials Project or the Crystallography Open Database and relaxing it with the learned potential PET-OMat"}, "ground_state": {"method": "r²SCAN+rVV10", "program": "our DFT code", "energy_above_hull_meV_per_atom": 20, "magnetic_order": "none"}, "notes_on_the_results": {"notes": ["VASP then relaxed the perfect cell and five of the defect's structures in HSE06, on the same lattice but without dispersion forces. The perfect cell's atoms hardly moved. The valence-band top is the perfect cell's highest level, moved by r²SCAN's step from its k-point to the true top, and the gap of 2.1 eV is HSE06's by our DFT code. These values leave out spin–orbit coupling, which narrows the ground state's gap by 0.17 eV.", "With r²SCAN+rVV10, VASP also relaxed the states that are stable or nearly so in a larger supercell, of 96 atoms whose images lie 14.1 Å apart, and corrected them likewise. That changed their energies by −0.05 eV at +2, −0.02 eV at +1, −0.03 eV at 0, +0.01 eV at −1 and +0.13 eV at −2. HSE06 wasn't run in that cell, and its energies at those charges are given the same changes.", "As the Fermi level rises through the gap, the defect's charge goes from +2 to +1, then 0, then −2. (+2/+1) lies 0.12 eV above the valence-band top and 2.01 eV below the conduction-band bottom. (+1/0) lies 0.37 eV above the valence-band top and 1.76 eV below the conduction-band bottom. (0/−2) lies 1.59 eV above the valence-band top and 0.54 eV below the conduction-band bottom. It takes more than one electron at once (negative U), and there the charge −1 lies 0.16 eV higher.", "Counting from the valence-band top, the study from r²SCAN+rVV10's energies, in the same gap, has (+2/+1) at 0.09 eV; (+1/0) at 0.40 eV; (0/−2) at 1.49 eV.", "At a charge of +2, it has 3 Se at 2.57 to 2.62 Å and 1 Te at 2.63 Å, where Zn had 3 Se at 2.46 Å and 1 Te at 2.58 Å. At a charge of +1, with one unpaired electron and 76% of the atoms' spin on two Se, it has 3 Se at 2.55 to 3.03 Å and 1 Te at 2.60 Å, where Zn had 3 Se at 2.46 Å and 1 Te at 2.58 Å, and lies 0.5 Å off the site. At a charge of 0, it has 2 Se at 2.57 Å and 1 Te at 2.60 Å, where Zn had 3 Se at 2.46 Å and 1 Te at 2.58 Å (of which 1 Se is now 3.36 Å away), and lies 0.9 Å off the site. At a charge of −2, it has 1 Se at 2.31 Å and 1 Zn at 2.38 Å, where Zn had 3 Se at 2.46 Å and 1 Te at 2.58 Å (of which 1 Te is now 3.50 Å away and 2 Se are now 3.13 to 3.36 Å away), and lies 1.7 Å off the site, and one Se atom has moved 1.2 Å away from the defect's site.", "The defect's own relaxation in HSE06 gained 0.03 eV at +2, 0.02 eV at +1, 0.02 eV at 0, 0.02 eV at −1 and 0.01 eV at −2.", "The following capture's numbers are only for information, and aren't settled, since one of its two states isn't counted as stable. At a charge of −2 the defect can capture a hole from the valence-band top, which frees 1.44 eV. The atoms then move, by 4.5 amu^½ Å in mass-weighted distance, and give 0.29 eV to phonons, so the emission peaks at 1.14 eV. Of that relaxation, 0.08 eV is the correction for the cell's size, mostly for the ions' polarisation beyond it. The motion and its forces are only those within the cell. By the forces that set off that motion, the phonons' mean energy is 20 meV, and so the Huang–Rhys factor is 15. That makes the band 0.18 eV wide at half its height in the cold, and 0.30 eV at 300 K. The two states' parabolas cross 1.1 eV up, which is the classical barrier to capture without light. Any error in HSE06's gap passes into these energies. This capture is at the level (−1/−2), 1.44 eV above the valence-band top and 0.69 eV below the conduction-band bottom. That isn't among the levels above, since the state at a charge of −1 misses being stable by 0.16 eV where it comes nearest. In that state, with one unpaired electron and 54% of the atoms' spin on one Se, it has 1 Se at 2.34 Å and 1 Zn at 2.51 Å, where Zn had 3 Se at 2.46 Å and 1 Te at 2.58 Å (of which 1 Te is now 3.44 Å away and 2 Se are now 3.03 Å away), and lies 1.4 Å off the site, and one Se atom has moved 1.0 Å away from the defect's site.", "That near the valence-band top, and at so high a charge, (+2/+1) may not lie in the gap at all, given the error of the correction for the cell's size."]}, "run_times": {"this_property": ["Our DFT code, r²SCAN single point, 2 runs (8 atoms): 8 s (54 k-points) and 8 s (256 k-points) on 4 vCPUs (AMD EPYC).", "Our DFT code, r²SCAN single point with band energies, 3 runs (8 atoms): from 7 s (54 k-points, bands at 3 k-points) to 10 s (54 k-points, bands at 36 k-points) on 4 vCPUs (AMD EPYC), summing to 25 s.", "Our DFT code, HSE06 single point (8 atoms, 54 k-points): 17 s on 16 vCPUs (AMD EPYC).", "Our DFT code, r²SCAN DFPT Γ-point phonons, permittivity and Born charges with their ground state (8 atoms, 5×5×5 k-mesh, 7×7×7 k-mesh for the density and further k-points of its own for the field's response): 40 s on 16 vCPUs (AMD EPYC).", "pydefect, finite-size charge corrections, 35 runs: 2 to 5 s each on 4 vCPUs, summing to 91 s.", "Its runs, timed or not, include those on the perfect crystal, and the semilocal search for the defect's structures."]}}